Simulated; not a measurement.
{"series": "dissociative adsorption, as the face changes (reaction: PH₂C(CH₃)₃(g) → PHC(CH₃)₃* + H*; crystal: Si; cover of the other sites: H)", "what_changes": "the face", "about": "These values are gathered from the members' own records, and the series may have further members that aren't given here. A pair of members is compared in the methods that have both. The methods disagree on it if two put it in opposite orders, each by more than any stated margin, and it's otherwise too close to tell if one is within that margin. Signs are counted likewise. A percentage is null where the mean size is within the margin. Agreement between methods doesn't show that they're right.", "quantities": [{"quantity": "the barrier from the lowest earlier minimum on the surface to the saddle, in eV", "methods_and_checks": [{"for": ["(001)-2×1 with rebonded SB steps, at two neighbouring rebonded atoms at a step's foot (bare Si and bare Si)"], "about": "Plane-wave PAW DFT on slabs in the DFT code, with no zero-point terms. A learned potential proposed the structures, r²SCAN+rVV10 converged them, and any other method is a single point on those. This sort of step missed our check against measurements. Against 3 measured activation energies of hydrides' and HCl's sticking on Si(001) and Ge(001), with zero-point terms added and the lowest of our mechanisms for each, r²SCAN+rVV10 was off by 0.33 eV on average (98% of their mean size), and too low in each. On the same structures the error was 0.26 eV (77%) in HSE06-D3(BJ), 0.21 eV (62%) in rev-vdW-DF2, 0.19 eV (57%) in RPBE. An apparent activation energy of sticking is only a rough measure of the saddle's energy from the gas. RPBE has no dispersion term, so can put a state that dispersion binds, as it does a large adsorbed molecule, far too high. The methods' agreement is therefore also counted without it."}, {"for": ["(001)-2×1, at the two atoms of one dimer (bare Si and bare Si)", "(110), at two bonded surface atoms (bare Si and bare Si)"], "about": "Plane-wave PAW DFT on slabs in the DFT code, with no zero-point terms. A learned potential proposed the structures, r²SCAN+rVV10 converged them, and any other method is a single point on those. This sort of step missed our check against measurements. Against 3 measured activation energies of hydrides' and HCl's sticking on Si(001) and Ge(001), with zero-point terms added and the lowest of our mechanisms for each, r²SCAN+rVV10 was off by 0.33 eV on average (98% of their mean size), and too low in each. On the same structures the error was 0.26 eV (77%) in HSE06-D3(BJ), 0.21 eV (62%) in rev-vdW-DF2, 0.19 eV (57%) in RPBE. An apparent activation energy of sticking is only a rough measure of the saddle's energy from the gas. RPBE has no dispersion term, so can put a state that dispersion binds, as it does a large adsorbed molecule, far too high. The methods' agreement is therefore also counted without it. A value “on a cluster” is a hybrid's on the slab, corrected to the named method on a cluster that is cut from it, and so isn't independent of that hybrid's."}], "members": [{"member": "(001)-2×1 with rebonded SB steps, at two neighbouring rebonded atoms at a step's foot (bare Si and bare Si)", "r²SCAN+rVV10": 0.18, "HSE06-D3(BJ)": 0.23, "rev-vdW-DF2": 0.2, "RPBE": 0.2}, {"member": "(001)-2×1, at the two atoms of one dimer (bare Si and bare Si)", "r²SCAN+rVV10": 0.59, "HSE06-D3(BJ)": 0.67, "rev-vdW-DF2": 0.56, "RPBE": 0.47, "ωB97M-V on a cluster": 0.9}, {"member": "(110), at two bonded surface atoms (bare Si and bare Si)", "r²SCAN+rVV10": 0.72, "CCSD(T) on a cluster": 0.95, "HSE06-D3(BJ)": 0.86, "rev-vdW-DF2": 0.7, "RPBE": 0.61, "ωB97M-V on a cluster": 1.09}], "agreement": {"margin": 0.03, "all methods but RPBE and ωB97M-V on a cluster and CCSD(T) on a cluster": {"on_each_member's_sign": {"agree": 3, "disagree": 0}, "on_each_pair's_order": {"agree": 3, "disagree": 0}}, "all methods": {"on_each_member's_sign": {"agree": 3, "disagree": 0}, "on_each_pair's_order": {"agree": 3, "disagree": 0}}, "HSE06-D3(BJ) against r²SCAN+rVV10": {"on_each_member's_sign": {"agree": 3, "disagree": 0}, "on_each_pair's_order": {"agree": 3, "disagree": 0}, "mean_difference": 0.09, "mean_absolute_difference_as_percent_of_the_mean_size": 18.1, "mean_absolute_difference_in_changes_between_members_as_percent_of_their_mean_size": 16.7}, "rev-vdW-DF2 against r²SCAN+rVV10": {"on_each_member's_sign": {"agree": 3, "disagree": 0}, "on_each_pair's_order": {"agree": 3, "disagree": 0}, "mean_difference": -0.01, "mean_absolute_difference_as_percent_of_the_mean_size": 4.7, "mean_absolute_difference_in_changes_between_members_as_percent_of_their_mean_size": 9.3}, "RPBE against r²SCAN+rVV10": {"on_each_member's_sign": {"agree": 3, "disagree": 0}, "on_each_pair's_order": {"agree": 3, "disagree": 0}, "mean_difference": -0.07, "mean_absolute_difference_as_percent_of_the_mean_size": 16.8, "mean_absolute_difference_in_changes_between_members_as_percent_of_their_mean_size": 25.9}, "ωB97M-V on a cluster against r²SCAN+rVV10": {"on_each_member's_sign": {"agree": 2, "disagree": 0}, "on_each_pair's_order": {"agree": 1, "disagree": 0}, "mean_difference": 0.34, "mean_absolute_difference_as_percent_of_the_mean_size": 51.9, "mean_absolute_difference_in_changes_between_members_as_percent_of_their_mean_size": 46.2}}}, {"quantity": "the largest rise on the whole way from the reactants to the products, any desorption included, in eV", "methods_and_checks": [{"for": ["(001)-2×1 with rebonded SB steps, at two neighbouring rebonded atoms at a step's foot (bare Si and bare Si)"], "about": "Plane-wave PAW DFT on slabs in the DFT code, with no zero-point terms. A learned potential proposed the structures, r²SCAN+rVV10 converged them, and any other method is a single point on those. This sort of step missed our check against measurements. Against 3 measured activation energies of hydrides' and HCl's sticking on Si(001) and Ge(001), with zero-point terms added and the lowest of our mechanisms for each, r²SCAN+rVV10 was off by 0.33 eV on average (98% of their mean size), and too low in each. On the same structures the error was 0.26 eV (77%) in HSE06-D3(BJ), 0.21 eV (62%) in rev-vdW-DF2, 0.19 eV (57%) in RPBE. An apparent activation energy of sticking is only a rough measure of the saddle's energy from the gas. RPBE has no dispersion term, so can put a state that dispersion binds, as it does a large adsorbed molecule, far too high. The methods' agreement is therefore also counted without it."}, {"for": ["(001)-2×1, at the two atoms of one dimer (bare Si and bare Si)", "(110), at two bonded surface atoms (bare Si and bare Si)"], "about": "Plane-wave PAW DFT on slabs in the DFT code, with no zero-point terms. A learned potential proposed the structures, r²SCAN+rVV10 converged them, and any other method is a single point on those. This sort of step missed our check against measurements. Against 3 measured activation energies of hydrides' and HCl's sticking on Si(001) and Ge(001), with zero-point terms added and the lowest of our mechanisms for each, r²SCAN+rVV10 was off by 0.33 eV on average (98% of their mean size), and too low in each. On the same structures the error was 0.26 eV (77%) in HSE06-D3(BJ), 0.21 eV (62%) in rev-vdW-DF2, 0.19 eV (57%) in RPBE. An apparent activation energy of sticking is only a rough measure of the saddle's energy from the gas. RPBE has no dispersion term, so can put a state that dispersion binds, as it does a large adsorbed molecule, far too high. The methods' agreement is therefore also counted without it. A value “on a cluster” is a hybrid's on the slab, corrected to the named method on a cluster that is cut from it, and so isn't independent of that hybrid's."}], "members": [{"member": "(001)-2×1 with rebonded SB steps, at two neighbouring rebonded atoms at a step's foot (bare Si and bare Si)", "r²SCAN+rVV10": 0.18, "HSE06-D3(BJ)": 0.23, "rev-vdW-DF2": 0.2, "RPBE": 0.2}, {"member": "(001)-2×1, at the two atoms of one dimer (bare Si and bare Si)", "r²SCAN+rVV10": 0.59, "HSE06-D3(BJ)": 0.67, "rev-vdW-DF2": 0.56, "RPBE": 0.47, "ωB97M-V on a cluster": 0.9}, {"member": "(110), at two bonded surface atoms (bare Si and bare Si)", "r²SCAN+rVV10": 0.72, "CCSD(T) on a cluster": 0.95, "HSE06-D3(BJ)": 0.86, "rev-vdW-DF2": 0.7, "RPBE": 0.61, "ωB97M-V on a cluster": 1.09}], "agreement": {"margin": 0.03, "all methods but RPBE and ωB97M-V on a cluster and CCSD(T) on a cluster": {"on_each_member's_sign": {"agree": 3, "disagree": 0}, "on_each_pair's_order": {"agree": 3, "disagree": 0}}, "all methods": {"on_each_member's_sign": {"agree": 3, "disagree": 0}, "on_each_pair's_order": {"agree": 3, "disagree": 0}}, "HSE06-D3(BJ) against r²SCAN+rVV10": {"on_each_member's_sign": {"agree": 3, "disagree": 0}, "on_each_pair's_order": {"agree": 3, "disagree": 0}, "mean_difference": 0.09, "mean_absolute_difference_as_percent_of_the_mean_size": 18.1, "mean_absolute_difference_in_changes_between_members_as_percent_of_their_mean_size": 16.7}, "rev-vdW-DF2 against r²SCAN+rVV10": {"on_each_member's_sign": {"agree": 3, "disagree": 0}, "on_each_pair's_order": {"agree": 3, "disagree": 0}, "mean_difference": -0.01, "mean_absolute_difference_as_percent_of_the_mean_size": 4.7, "mean_absolute_difference_in_changes_between_members_as_percent_of_their_mean_size": 9.3}, "RPBE against r²SCAN+rVV10": {"on_each_member's_sign": {"agree": 3, "disagree": 0}, "on_each_pair's_order": {"agree": 3, "disagree": 0}, "mean_difference": -0.07, "mean_absolute_difference_as_percent_of_the_mean_size": 16.8, "mean_absolute_difference_in_changes_between_members_as_percent_of_their_mean_size": 25.9}, "ωB97M-V on a cluster against r²SCAN+rVV10": {"on_each_member's_sign": {"agree": 2, "disagree": 0}, "on_each_pair's_order": {"agree": 1, "disagree": 0}, "mean_difference": 0.34, "mean_absolute_difference_as_percent_of_the_mean_size": 51.9, "mean_absolute_difference_in_changes_between_members_as_percent_of_their_mean_size": 46.2}}}, {"quantity": "the saddle's energy from the gas, in eV", "methods_and_checks": [{"for": ["(001)-2×1 with rebonded SB steps, at two neighbouring rebonded atoms at a step's foot (bare Si and bare Si)"], "about": "Plane-wave PAW DFT on slabs in the DFT code, with no zero-point terms. A learned potential proposed the structures, r²SCAN+rVV10 converged them, and any other method is a single point on those. This sort of step missed our check against measurements. Against 3 measured activation energies of hydrides' and HCl's sticking on Si(001) and Ge(001), with zero-point terms added and the lowest of our mechanisms for each, r²SCAN+rVV10 was off by 0.33 eV on average (98% of their mean size), and too low in each. On the same structures the error was 0.26 eV (77%) in HSE06-D3(BJ), 0.21 eV (62%) in rev-vdW-DF2, 0.19 eV (57%) in RPBE. An apparent activation energy of sticking is only a rough measure of the saddle's energy from the gas. RPBE has no dispersion term, so can put a state that dispersion binds, as it does a large adsorbed molecule, far too high. The methods' agreement is therefore also counted without it."}, {"for": ["(001)-2×1, at the two atoms of one dimer (bare Si and bare Si)", "(110), at two bonded surface atoms (bare Si and bare Si)"], "about": "Plane-wave PAW DFT on slabs in the DFT code, with no zero-point terms. A learned potential proposed the structures, r²SCAN+rVV10 converged them, and any other method is a single point on those. This sort of step missed our check against measurements. Against 3 measured activation energies of hydrides' and HCl's sticking on Si(001) and Ge(001), with zero-point terms added and the lowest of our mechanisms for each, r²SCAN+rVV10 was off by 0.33 eV on average (98% of their mean size), and too low in each. On the same structures the error was 0.26 eV (77%) in HSE06-D3(BJ), 0.21 eV (62%) in rev-vdW-DF2, 0.19 eV (57%) in RPBE. An apparent activation energy of sticking is only a rough measure of the saddle's energy from the gas. RPBE has no dispersion term, so can put a state that dispersion binds, as it does a large adsorbed molecule, far too high. The methods' agreement is therefore also counted without it. A value “on a cluster” is a hybrid's on the slab, corrected to the named method on a cluster that is cut from it, and so isn't independent of that hybrid's."}], "members": [{"member": "(001)-2×1 with rebonded SB steps, at two neighbouring rebonded atoms at a step's foot (bare Si and bare Si)", "r²SCAN+rVV10": -1.44, "HSE06-D3(BJ)": -1.63, "rev-vdW-DF2": -1.49, "RPBE": -0.55}, {"member": "(001)-2×1, at the two atoms of one dimer (bare Si and bare Si)", "r²SCAN+rVV10": -1.04, "HSE06-D3(BJ)": -1.16, "rev-vdW-DF2": -0.92, "RPBE": -0.12, "ωB97M-V on a cluster": -0.76}, {"member": "(110), at two bonded surface atoms (bare Si and bare Si)", "r²SCAN+rVV10": -0.85, "CCSD(T) on a cluster": -0.6, "HSE06-D3(BJ)": -0.9, "rev-vdW-DF2": -0.7, "RPBE": 0.09, "ωB97M-V on a cluster": -0.5}], "agreement": {"margin": 0.03, "all methods but RPBE and ωB97M-V on a cluster and CCSD(T) on a cluster": {"on_each_member's_sign": {"agree": 3, "disagree": 0}, "on_each_pair's_order": {"agree": 3, "disagree": 0}}, "all methods": {"on_each_member's_sign": {"agree": 2, "disagree": 1}, "on_each_pair's_order": {"agree": 3, "disagree": 0}}, "HSE06-D3(BJ) against r²SCAN+rVV10": {"on_each_member's_sign": {"agree": 3, "disagree": 0}, "on_each_pair's_order": {"agree": 3, "disagree": 0}, "mean_difference": -0.12, "mean_absolute_difference_as_percent_of_the_mean_size": 10.8, "mean_absolute_difference_in_changes_between_members_as_percent_of_their_mean_size": 23.7}, "rev-vdW-DF2 against r²SCAN+rVV10": {"on_each_member's_sign": {"agree": 3, "disagree": 0}, "on_each_pair's_order": {"agree": 3, "disagree": 0}, "mean_difference": 0.0733, "mean_absolute_difference_as_percent_of_the_mean_size": 9.6, "mean_absolute_difference_in_changes_between_members_as_percent_of_their_mean_size": 33.9}, "RPBE against r²SCAN+rVV10": {"on_each_member's_sign": {"agree": 2, "disagree": 1}, "on_each_pair's_order": {"agree": 3, "disagree": 0}, "mean_difference": 0.917, "mean_absolute_difference_as_percent_of_the_mean_size": 82.6, "mean_absolute_difference_in_changes_between_members_as_percent_of_their_mean_size": 8.5}, "ωB97M-V on a cluster against r²SCAN+rVV10": {"on_each_member's_sign": {"agree": 2, "disagree": 0}, "on_each_pair's_order": {"agree": 1, "disagree": 0}, "mean_difference": 0.315, "mean_absolute_difference_as_percent_of_the_mean_size": 33.3, "mean_absolute_difference_in_changes_between_members_as_percent_of_their_mean_size": 36.8}}}, {"quantity": "the adsorption energy, in eV", "methods_and_checks": [{"for": ["(001)-2×1 with rebonded SB steps, at two neighbouring rebonded atoms at a step's foot (bare Si and bare Si)"], "about": "Plane-wave PAW DFT on slabs in the DFT code, with no zero-point terms. A learned potential proposed the structures, r²SCAN+rVV10 converged them, and any other method is a single point on those. This sort of step missed our check against measurements. Against 3 measured activation energies of hydrides' and HCl's sticking on Si(001) and Ge(001), with zero-point terms added and the lowest of our mechanisms for each, r²SCAN+rVV10 was off by 0.33 eV on average (98% of their mean size), and too low in each. On the same structures the error was 0.26 eV (77%) in HSE06-D3(BJ), 0.21 eV (62%) in rev-vdW-DF2, 0.19 eV (57%) in RPBE. An apparent activation energy of sticking is only a rough measure of the saddle's energy from the gas. RPBE has no dispersion term, so can put a state that dispersion binds, as it does a large adsorbed molecule, far too high. The methods' agreement is therefore also counted without it."}, {"for": ["(001)-2×1, at the two atoms of one dimer (bare Si and bare Si)", "(110), at two bonded surface atoms (bare Si and bare Si)"], "about": "Plane-wave PAW DFT on slabs in the DFT code, with no zero-point terms. A learned potential proposed the structures, r²SCAN+rVV10 converged them, and any other method is a single point on those. This sort of step missed our check against measurements. Against 3 measured activation energies of hydrides' and HCl's sticking on Si(001) and Ge(001), with zero-point terms added and the lowest of our mechanisms for each, r²SCAN+rVV10 was off by 0.33 eV on average (98% of their mean size), and too low in each. On the same structures the error was 0.26 eV (77%) in HSE06-D3(BJ), 0.21 eV (62%) in rev-vdW-DF2, 0.19 eV (57%) in RPBE. An apparent activation energy of sticking is only a rough measure of the saddle's energy from the gas. RPBE has no dispersion term, so can put a state that dispersion binds, as it does a large adsorbed molecule, far too high. The methods' agreement is therefore also counted without it. A value “on a cluster” is a hybrid's on the slab, corrected to the named method on a cluster that is cut from it, and so isn't independent of that hybrid's."}], "members": [{"member": "(001)-2×1 with rebonded SB steps, at two neighbouring rebonded atoms at a step's foot (bare Si and bare Si)", "r²SCAN+rVV10": -1.63, "HSE06-D3(BJ)": -1.86, "rev-vdW-DF2": -1.69, "RPBE": -0.75}, {"member": "(001)-2×1, at the two atoms of one dimer (bare Si and bare Si)", "r²SCAN+rVV10": -1.64, "HSE06-D3(BJ)": -1.83, "rev-vdW-DF2": -1.48, "RPBE": -0.59, "ωB97M-V on a cluster": -1.66}, {"member": "(110), at two bonded surface atoms (bare Si and bare Si)", "r²SCAN+rVV10": -1.57, "CCSD(T) on a cluster": -1.55, "HSE06-D3(BJ)": -1.77, "rev-vdW-DF2": -1.4, "RPBE": -0.52, "ωB97M-V on a cluster": -1.59}], "agreement": {"margin": 0.03, "all methods but RPBE and ωB97M-V on a cluster and CCSD(T) on a cluster": {"on_each_member's_sign": {"agree": 3, "disagree": 0}, "on_each_pair's_order": {"agree": 2, "disagree": 0, "too_close_to_tell": 1}}, "all methods": {"on_each_member's_sign": {"agree": 3, "disagree": 0}, "on_each_pair's_order": {"agree": 2, "disagree": 0, "too_close_to_tell": 1}}, "HSE06-D3(BJ) against r²SCAN+rVV10": {"on_each_member's_sign": {"agree": 3, "disagree": 0}, "on_each_pair's_order": {"agree": 2, "disagree": 0, "too_close_to_tell": 1}, "mean_difference": -0.207, "mean_absolute_difference_as_percent_of_the_mean_size": 12.8, "mean_absolute_difference_in_changes_between_members_as_percent_of_their_mean_size": 57.1}, "rev-vdW-DF2 against r²SCAN+rVV10": {"on_each_member's_sign": {"agree": 3, "disagree": 0}, "on_each_pair's_order": {"agree": 2, "disagree": 0, "too_close_to_tell": 1}, "mean_difference": 0.09, "mean_absolute_difference_as_percent_of_the_mean_size": 8.1, "mean_absolute_difference_in_changes_between_members_as_percent_of_their_mean_size": 328.6}, "RPBE against r²SCAN+rVV10": {"on_each_member's_sign": {"agree": 3, "disagree": 0}, "on_each_pair's_order": {"agree": 2, "disagree": 0, "too_close_to_tell": 1}, "mean_difference": 0.993, "mean_absolute_difference_as_percent_of_the_mean_size": 61.6, "mean_absolute_difference_in_changes_between_members_as_percent_of_their_mean_size": 242.9}, "ωB97M-V on a cluster against r²SCAN+rVV10": {"on_each_member's_sign": {"agree": 2, "disagree": 0}, "on_each_pair's_order": {"agree": 1, "disagree": 0}, "mean_difference": -0.02, "mean_absolute_difference_as_percent_of_the_mean_size": 1.2, "mean_absolute_difference_in_changes_between_members_as_percent_of_their_mean_size": 0.0}}}, {"quantity": "the reaction energy, in eV", "methods_and_checks": [{"for": ["(001)-2×1 with rebonded SB steps, at two neighbouring rebonded atoms at a step's foot (bare Si and bare Si)"], "about": "Plane-wave PAW DFT on slabs in the DFT code, with no zero-point terms. A learned potential proposed the structures, r²SCAN+rVV10 converged them, and any other method is a single point on those. This sort of step missed our check against measurements. Against 3 measured activation energies of hydrides' and HCl's sticking on Si(001) and Ge(001), with zero-point terms added and the lowest of our mechanisms for each, r²SCAN+rVV10 was off by 0.33 eV on average (98% of their mean size), and too low in each. On the same structures the error was 0.26 eV (77%) in HSE06-D3(BJ), 0.21 eV (62%) in rev-vdW-DF2, 0.19 eV (57%) in RPBE. An apparent activation energy of sticking is only a rough measure of the saddle's energy from the gas. RPBE has no dispersion term, so can put a state that dispersion binds, as it does a large adsorbed molecule, far too high. The methods' agreement is therefore also counted without it."}, {"for": ["(001)-2×1, at the two atoms of one dimer (bare Si and bare Si)", "(110), at two bonded surface atoms (bare Si and bare Si)"], "about": "Plane-wave PAW DFT on slabs in the DFT code, with no zero-point terms. A learned potential proposed the structures, r²SCAN+rVV10 converged them, and any other method is a single point on those. This sort of step missed our check against measurements. Against 3 measured activation energies of hydrides' and HCl's sticking on Si(001) and Ge(001), with zero-point terms added and the lowest of our mechanisms for each, r²SCAN+rVV10 was off by 0.33 eV on average (98% of their mean size), and too low in each. On the same structures the error was 0.26 eV (77%) in HSE06-D3(BJ), 0.21 eV (62%) in rev-vdW-DF2, 0.19 eV (57%) in RPBE. An apparent activation energy of sticking is only a rough measure of the saddle's energy from the gas. RPBE has no dispersion term, so can put a state that dispersion binds, as it does a large adsorbed molecule, far too high. The methods' agreement is therefore also counted without it. A value “on a cluster” is a hybrid's on the slab, corrected to the named method on a cluster that is cut from it, and so isn't independent of that hybrid's."}], "members": [{"member": "(001)-2×1 with rebonded SB steps, at two neighbouring rebonded atoms at a step's foot (bare Si and bare Si)", "r²SCAN+rVV10": -2.82, "HSE06-D3(BJ)": -2.96, "rev-vdW-DF2": -2.79, "RPBE": -1.85}, {"member": "(001)-2×1, at the two atoms of one dimer (bare Si and bare Si)", "r²SCAN+rVV10": -2.63, "HSE06-D3(BJ)": -2.73, "rev-vdW-DF2": -2.41, "RPBE": -1.5, "ωB97M-V on a cluster": -2.7}, {"member": "(110), at two bonded surface atoms (bare Si and bare Si)", "r²SCAN+rVV10": -2.55, "HSE06-D3(BJ)": -2.66, "rev-vdW-DF2": -2.33, "RPBE": -1.48}], "agreement": {"margin": 0.03, "all methods but RPBE and ωB97M-V on a cluster": {"on_each_member's_sign": {"agree": 3, "disagree": 0}, "on_each_pair's_order": {"agree": 3, "disagree": 0}}, "all methods": {"on_each_member's_sign": {"agree": 3, "disagree": 0}, "on_each_pair's_order": {"agree": 2, "disagree": 0, "too_close_to_tell": 1}}, "HSE06-D3(BJ) against r²SCAN+rVV10": {"on_each_member's_sign": {"agree": 3, "disagree": 0}, "on_each_pair's_order": {"agree": 3, "disagree": 0}, "mean_difference": -0.117, "mean_absolute_difference_as_percent_of_the_mean_size": 4.4, "mean_absolute_difference_in_changes_between_members_as_percent_of_their_mean_size": 14.8}, "rev-vdW-DF2 against r²SCAN+rVV10": {"on_each_member's_sign": {"agree": 3, "disagree": 0}, "on_each_pair's_order": {"agree": 3, "disagree": 0}, "mean_difference": 0.157, "mean_absolute_difference_as_percent_of_the_mean_size": 5.9, "mean_absolute_difference_in_changes_between_members_as_percent_of_their_mean_size": 70.4}, "RPBE against r²SCAN+rVV10": {"on_each_member's_sign": {"agree": 3, "disagree": 0}, "on_each_pair's_order": {"agree": 2, "disagree": 0, "too_close_to_tell": 1}, "mean_difference": 1.06, "mean_absolute_difference_as_percent_of_the_mean_size": 39.6, "mean_absolute_difference_in_changes_between_members_as_percent_of_their_mean_size": 59.3}}}]}